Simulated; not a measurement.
{"material": "HfO2 with Gd on 3.12% of the cation sites and Ta on 3.12% of the cation sites, stress-free", "series": ["Fluorite oxides with 1 Gd on cation sites and 1 Ta on cation sites, in a cell of 32 formula units, stress-free: the host changes", "HfO2 with 1 X on cation sites and 1 Ta on cation sites, in a cell of 32 formula units, stress-free: the element X changes", "HfO2 with n Gd on cation sites and n Ta on cation sites, in a cell of 32 formula units, stress-free: the number n changes"], "method": "Plane-wave PAW DFT in our DFT code, with static nuclei, in a neutral periodic cell of 32 formula units, Hf30GdTaO64. Structures were searched with the learned potential PET-MAD, which also proposed the steps, and relaxed on r²SCAN+rVV10's forces at the k-point (¼, ¼, ¼). Values in r²SCAN, PBEsol and LDA are each relaxed again in that functional, on its own lattice, and HSE06's are single points on the r²SCAN+rVV10 structures. Energies, gaps and charges are taken on four k-points that include Γ, after a search for lower electronic states, which also tries spin in the main method, and in the others if the gap is narrow. A gap is between the last filled and the first empty level there, a defect's included. The smooth cutoff is centred at 570 eV, or 510 eV in HSE06. The cell's edges are free and its angles held, but for the monoclinic phase's own. The polar phase's long axis is a, its polar and spacer layers alternate along b, and its polar axis is c. Space groups are those of the pure oxides. Each phase was tested for a plateau by relaxing its atoms further, towards 0.001 eV/Å, and then its cell if they moved, and any fall of over 0.5 meV per formula unit was kept. The cations are in one fixed quasi-random arrangement. The 4f shell of Gd is held in the core. Coordinations are Hoppe's effective ones, with their weighted bond lengths. The search for the tetragonal phase leans against forms in which Hf and Zr lose their eighth bond, and of two searches for a sevenfold phase, one that keeps it whole is preferred to one that half collapses. Two cells' levels are lined up by the mean electrostatic potential at their O atoms. There is no vibrational, surface or interface energy.", "known_errors": ["The checks against measurements give mean differences, for r²SCAN+rVV10 unless another method is named. Our marks were set beforehand. A value's is in brackets, and changes between compositions or stresses have to be within 50% of their size, with 80% going the right way.", "The polar phase's lattice constants, against measured ones of HfO2 with Ce, Y or Zr and of ZrO2: 0.6% off on 16 values (mark 1%). This met our marks.", "The HSE06 gap, against a film of Hf0.5Zr0.5O2: 6% too high on 1 value (mark 10%). This met our marks.", "The tetragonal phase's energy over the monoclinic's at 0 K, against the heats of that change in hot HfO2 and ZrO2: 28% too high on 2 values (mark 30%); the change is 98% off. This missed our marks.", "Whether the dopants with which one lab found a high remanent polarisation (Y, La, Sr, Ba, Nd, Sm and Er) favour polar over monoclinic HfO2, at 6.25%, more than those with a low one (Al, Ga, In, Mg, Co and Ni): 42 of 42 pairs go the right way. This met our marks. The order within either group wasn't tested.", "Which way HfO2's phases move with more Y, Sr, Ba, Mg or Ce, against experiment: 5 of 6 go the right way. This met our marks. The wrong one is Mg's.", "Other dopants weren't checked, nor the effects of vacancies or strain.", "VASP's r²SCAN+rVV10 differs by 6% on 23 energies (of 36 meV per formula unit on average).", "In undoped crystals, on 33 energies (of 47 meV per formula unit on average), the differences from the RPA are 6% for r²SCAN+rVV10, 33% for r²SCAN, 13% for PBEsol, 35% for LDA and 50% for HSE06.", "A doped cell's stress-free phases are searched twice, the second time harder. So a lower form may remain.", "Another quasi-random arrangement of the dopants changed 84 energies between phases by 24% on average, and 28 meV per formula unit at most."], "energy_over_the_polar_phase_meV_per_formula_unit": {"monoclinic (P2₁/c)": {"r²SCAN+rVV10": -39.3, "r²SCAN": -56.3, "PBEsol": -56.1, "LDA": -45.1, "HSE06": -63.7, "methods_agree_on_the_sign": "yes"}, "antipolar orthorhombic (Pbca)": {"r²SCAN+rVV10": -20.1, "r²SCAN": -16.0, "PBEsol": -16.9, "LDA": -19.0, "HSE06": -13.3, "methods_agree_on_the_sign": "yes"}, "tetragonal (P4₂/nmc)": {"r²SCAN+rVV10": 71.4, "r²SCAN": 69.9, "PBEsol": 65.5, "LDA": 60.2, "HSE06": 66.8, "methods_agree_on_the_sign": "yes"}, "non-polar orthorhombic (Pbcn)": {"r²SCAN+rVV10": 62.0, "r²SCAN": 17.1, "PBEsol": 59.0, "LDA": 118.7, "HSE06": -7.3, "methods_agree_on_the_sign": "no"}}, "lowest_of_these": {"r²SCAN+rVV10": "monoclinic", "r²SCAN": "monoclinic", "PBEsol": "monoclinic", "LDA": "monoclinic", "HSE06": "monoclinic"}, "r²SCAN+rVV10_over_the_polar_phase_in_two_other_quasi_random_arrangements_searched_once_meV_per_formula_unit": [{"monoclinic": -40.1, "antipolar": -19.8, "tetragonal": 66.2, "Pbcn": 57.9}, {"monoclinic": -41.0, "antipolar": -19.0, "tetragonal": 70.7, "Pbcn": 59.6}], "changes": {"from": "HfO2, stress-free", "the monoclinic (P2₁/c) phase's energy over the polar phase's, in meV per formula unit": {"r²SCAN+rVV10": 4.9, "r²SCAN": 5.4, "PBEsol": 4.7, "LDA": 4.5, "HSE06": 5.6, "methods_agree_on_the_sign": "yes"}, "the antipolar orthorhombic (Pbca) phase's energy over the polar phase's, in meV per formula unit": {"r²SCAN+rVV10": -0.3, "r²SCAN": 0.0, "PBEsol": -0.2, "LDA": -0.4, "HSE06": 0.1, "methods_agree_on_the_sign": "too close to tell"}, "the tetragonal (P4₂/nmc) phase's energy over the polar phase's, in meV per formula unit": {"r²SCAN+rVV10": -9.9, "r²SCAN": -12.8, "PBEsol": -9.8, "LDA": -8.1, "HSE06": -10.4, "methods_agree_on_the_sign": "yes"}, "the non-polar orthorhombic (Pbcn) phase's energy over the polar phase's, in meV per formula unit": {"r²SCAN+rVV10": -3.9, "r²SCAN": -3.3, "PBEsol": -3.6, "LDA": -4.3, "HSE06": -3.2, "methods_agree_on_the_sign": "yes"}, "the polar phase's gap, in eV": {"r²SCAN+rVV10": -0.77, "r²SCAN": -0.76, "PBEsol": -0.66, "LDA": -0.66, "HSE06": -0.78, "methods_agree_on_the_sign": "yes"}, "the polar phase's last filled and first empty levels, in eV": {"HSE06": [0.03, -0.76]}}, "phases": {"polar orthorhombic (Pca2₁)": {"search": "PET-MAD relaxed 51 starts, of which 51 kept this phase, and r²SCAN+rVV10 refined 2.", "r²SCAN+rVV10": {"a_b_c_A": [5.239, 5.027, 5.052], "volume_per_cation_site_A3": 33.26, "by_element": {"Gd": {"coordination": 6.8, "bond_A": 2.283, "bader_charge_e": 2.21}, "Hf": {"coordination": 6.8, "bond_A": 2.132, "bader_charge_e": 2.73}, "Ta": {"coordination": 6.6, "bond_A": 2.047, "bader_charge_e": 3.04}, "O": {"coordination": 3.4, "bond_A": 2.13, "bader_charge_e": -1.36}}, "mean_anion_shifts_from_fluorite_A": {"tetragonal_along_a": 0.352, "polar_along_c": 0.286, "antipolar_along_c": 0.285}, "rms_shift_from_the_pure_phase_A": 0.06}, "r²SCAN": {"a_b_c_A": [5.255, 5.039, 5.068]}, "PBEsol": {"a_b_c_A": [5.235, 5.026, 5.05]}, "LDA": {"a_b_c_A": [5.189, 4.986, 5.006]}, "gap_eV": {"r²SCAN+rVV10": 4.21, "r²SCAN": 4.22, "PBEsol": 3.72, "LDA": 3.71, "HSE06": 5.36}}, "monoclinic (P2₁/c)": {"search": "PET-MAD relaxed 51 starts, of which 51 kept this phase, and r²SCAN+rVV10 refined 2.", "r²SCAN+rVV10": {"a_b_c_A": [5.26, 5.097, 5.193], "angles_deg": [90.0, 90.0, 99.2], "volume_per_cation_site_A3": 34.36, "by_element": {"Gd": {"coordination": 6.8, "bond_A": 2.273, "bader_charge_e": 2.19}, "Hf": {"coordination": 6.7, "bond_A": 2.127, "bader_charge_e": 2.72}, "Ta": {"coordination": 6.6, "bond_A": 2.044, "bader_charge_e": 3.04}, "O": {"coordination": 3.4, "bond_A": 2.127, "bader_charge_e": -1.36}}}, "r²SCAN": {"a_b_c_A": [5.3, 5.122, 5.19], "angles_deg": [90.0, 90.0, 99.4]}, "PBEsol": {"a_b_c_A": [5.275, 5.104, 5.185], "angles_deg": [90.0, 90.0, 99.6]}, "LDA": {"a_b_c_A": [5.218, 5.056, 5.149], "angles_deg": [90.0, 90.0, 99.5]}, "gap_eV": {"r²SCAN+rVV10": 4.15, "r²SCAN": 4.1, "PBEsol": 3.62, "LDA": 3.63, "HSE06": 5.27}, "last_filled_and_first_empty_levels'_shifts_from_the_polar_phase_eV": {"HSE06": [0.02, -0.07]}}, "antipolar orthorhombic (Pbca)": {"search": "PET-MAD relaxed 51 starts, of which 51 kept this phase, and r²SCAN+rVV10 refined 2.", "r²SCAN+rVV10": {"a_b_c_A": [5.226, 5.0, 5.055], "volume_per_cation_site_A3": 33.02, "by_element": {"Gd": {"coordination": 6.9, "bond_A": 2.287, "bader_charge_e": 2.21}, "Hf": {"coordination": 6.8, "bond_A": 2.134, "bader_charge_e": 2.73}, "Ta": {"coordination": 6.7, "bond_A": 2.05, "bader_charge_e": 3.04}, "O": {"coordination": 3.4, "bond_A": 2.131, "bader_charge_e": -1.36}}}, "r²SCAN": {"a_b_c_A": [5.235, 5.015, 5.071]}, "PBEsol": {"a_b_c_A": [5.223, 4.999, 5.054]}, "LDA": {"a_b_c_A": [5.182, 4.957, 5.009]}, "gap_eV": {"r²SCAN+rVV10": 4.29, "r²SCAN": 4.27, "PBEsol": 3.78, "LDA": 3.79, "HSE06": 5.44}, "last_filled_and_first_empty_levels'_shifts_from_the_polar_phase_eV": {"HSE06": [-0.13, -0.05]}}, "tetragonal (P4₂/nmc)": {"search": "PET-MAD relaxed 59 starts, of which 59 kept this phase, and r²SCAN+rVV10 refined 9.", "r²SCAN+rVV10": {"a_b_c_A": [5.188, 5.061, 5.057], "volume_per_cation_site_A3": 33.19, "by_element": {"Gd": {"coordination": 7.7, "bond_A": 2.324, "bader_charge_e": 2.22}, "Hf": {"coordination": 6.5, "bond_A": 2.135, "bader_charge_e": 2.74}, "Ta": {"coordination": 4.9, "bond_A": 1.961, "bader_charge_e": 3.01}, "O": {"coordination": 3.2, "bond_A": 2.133, "bader_charge_e": -1.37}}, "rms_shift_from_the_pure_phase_A": 0.12, "share_of_Hf_and_Zr_with_eight_bonds_of_those_that_vacancies_allow": 1}, "r²SCAN": {"a_b_c_A": [5.217, 5.074, 5.082]}, "PBEsol": {"a_b_c_A": [5.178, 5.064, 5.065]}, "LDA": {"a_b_c_A": [5.11, 5.016, 5.01]}, "gap_eV": {"r²SCAN+rVV10": 4.5, "r²SCAN": 4.51, "PBEsol": 4.02, "LDA": 3.88, "HSE06": 5.65}, "last_filled_and_first_empty_levels'_shifts_from_the_polar_phase_eV": {"HSE06": [-0.14, 0.15]}}, "non-polar orthorhombic (Pbcn)": {"search": "PET-MAD relaxed 51 starts, of which 51 kept this phase, and r²SCAN+rVV10 refined 2.", "r²SCAN+rVV10": {"a_b_c_A": [5.711, 4.916, 5.207], "volume_per_cation_site_A3": 36.55, "by_element": {"Gd": {"coordination": 5.8, "bond_A": 2.257, "bader_charge_e": 2.23}, "Hf": {"coordination": 5.8, "bond_A": 2.081, "bader_charge_e": 2.74}, "Ta": {"coordination": 5.7, "bond_A": 1.99, "bader_charge_e": 3.05}, "O": {"coordination": 2.9, "bond_A": 2.079, "bader_charge_e": -1.37}}}, "r²SCAN": {"a_b_c_A": [5.744, 4.917, 5.228]}, "PBEsol": {"a_b_c_A": [5.718, 4.917, 5.205]}, "LDA": {"a_b_c_A": [5.638, 4.897, 5.149]}, "gap_eV": {"r²SCAN+rVV10": 4.83, "r²SCAN": 4.82, "PBEsol": 4.32, "LDA": 4.32, "HSE06": 5.98}, "last_filled_and_first_empty_levels'_shifts_from_the_polar_phase_eV": {"HSE06": [-0.37, 0.24]}}}, "r²SCAN+rVV10_structure_of_the_polar_phase": {"cell_A": [[10.478, 0.0, 0.0], [0.0, 10.054, 0.0], [0.0, 0.0, 10.104]], "fractional_positions": {"Gd": "0.0114 0.0059 0.0002", "Hf": "0.0171 0.0086 0.5004; 0.9837 0.2424 0.2517; 0.9850 0.2408 0.7504; 0.0156 0.5090 0.9994; 0.0162 0.5092 0.4998; 0.9821 0.7425 0.2524; 0.9830 0.7394 0.7485; 0.2343 0.0103 0.2517; 0.2346 0.0082 0.7488; 0.2645 0.2395 0.9970; 0.2663 0.2412 0.5006; 0.2341 0.5083 0.7511; 0.2690 0.7420 0.9980; 0.2668 0.7421 0.5012; 0.5162 0.0089 0.0007; 0.5168 0.0078 0.4999; 0.4855 0.2419 0.2517; 0.4838 0.2402 0.7506; 0.5166 0.5080 0.9994; 0.5167 0.5070 0.5007; 0.4837 0.7425 0.2487; 0.4852 0.7407 0.7493; 0.7341 0.0110 0.2495; 0.7335 0.0090 0.7501; 0.7652 0.2431 0.0014; 0.7676 0.2413 0.5014; 0.7330 0.5107 0.2503; 0.7338 0.5074 0.7486; 0.7666 0.7390 0.9971; 0.7652 0.7420 0.5007", "Ta": "0.2329 0.5100 0.2487", "O": "0.1370 0.1537 0.1316; 0.1175 0.1460 0.3771; 0.1329 0.1441 0.6233; 0.1263 0.1534 0.8695; 0.0697 0.4175 0.1886; 0.1876 0.4132 0.4232; 0.0678 0.4099 0.6782; 0.1850 0.4129 0.9338; 0.1392 0.6415 0.1280; 0.1183 0.6431 0.3730; 0.1345 0.6435 0.6239; 0.1172 0.6434 0.8751; 0.0718 0.9080 0.1976; 0.1878 0.9130 0.4372; 0.0655 0.9104 0.6828; 0.1935 0.9058 0.9240; 0.3830 0.1114 0.1257; 0.3679 0.1057 0.3761; 0.3837 0.1056 0.6245; 0.3691 0.1026 0.8752; 0.3140 0.3510 0.1872; 0.4350 0.3384 0.4328; 0.3157 0.3392 0.6812; 0.4325 0.3394 0.9319; 0.3801 0.6008 0.1278; 0.3613 0.6019 0.3711; 0.3839 0.6042 0.6236; 0.3689 0.6046 0.8745; 0.3191 0.8417 0.1784; 0.4351 0.8370 0.4302; 0.3185 0.8382 0.6801; 0.4398 0.8356 0.9329; 0.6310 0.1469 0.1256; 0.6173 0.1457 0.3752; 0.6335 0.1447 0.6250; 0.6144 0.1445 0.8758; 0.5659 0.4103 0.1805; 0.6847 0.4104 0.4310; 0.5658 0.4094 0.6804; 0.6821 0.4102 0.9301; 0.6313 0.6456 0.1252; 0.6141 0.6446 0.3756; 0.6332 0.6441 0.6249; 0.6186 0.6442 0.8742; 0.5666 0.9120 0.1827; 0.6847 0.9112 0.4310; 0.5657 0.9105 0.6802; 0.6856 0.9122 0.9322; 0.8749 0.1144 0.1327; 0.8682 0.1054 0.3774; 0.8842 0.1044 0.6252; 0.8591 0.1146 0.8702; 0.8193 0.3471 0.1807; 0.9357 0.3398 0.4324; 0.8175 0.3400 0.6801; 0.9375 0.3377 0.9348; 0.8839 0.6077 0.1243; 0.8658 0.6056 0.3750; 0.8829 0.6041 0.6232; 0.8672 0.5948 0.8735; 0.8191 0.8437 0.1770; 0.9348 0.8371 0.4335; 0.8148 0.8387 0.6799; 0.9297 0.8234 0.9238"}}, "notes_on_the_results": {"doubts": ["Of the Hf and Zr that could have eight bonds in the tetragonal cell, fewer keep them in r²SCAN (60%) than in r²SCAN+rVV10 (100%). So that cell has distorted there, and part of the difference between the functionals is one of structure."]}, "run_times": ["one phase's search with PET-MAD, and its r²SCAN+rVV10 relaxations in our DFT code, 20 runs (96 atoms): 153 to 936 s each on 8 vCPUs (AMD EPYC, Intel Xeon).", "tighter r²SCAN+rVV10 relaxations of the phases in our DFT code, 15 runs (96 atoms): 61 to 946 s each on 8 vCPUs (AMD EPYC, Intel Xeon).", "r²SCAN+rVV10 single points in our DFT code, with a search for lower electronic states and Bader charges (96 atoms): 1,142 s on 16 vCPUs (AMD EPYC).", "the phases, bands and saddle relaxed again in r²SCAN, in our DFT code, with steps from PET-MAD (96 atoms): 2,912 s on 8 vCPUs (AMD EPYC).", "tighter r²SCAN relaxations of the phases in our DFT code (96 atoms): 260 s on 8 vCPUs (AMD EPYC).", "r²SCAN single points in our DFT code, with a search for lower electronic states (96 atoms): 625 s on 16 vCPUs (AMD EPYC).", "the phases, bands and saddle relaxed again in PBEsol, in our DFT code, with steps from PET-MAD (96 atoms): 1,795 s on 8 vCPUs (AMD EPYC).", "tighter PBEsol relaxations of the phases in our DFT code (96 atoms): 824 s on 8 vCPUs (Intel Xeon).", "PBEsol single points in our DFT code, with a search for lower electronic states (96 atoms): 630 s on 16 vCPUs (Intel Xeon).", "the phases, bands and saddle relaxed again in LDA, in our DFT code, with steps from PET-MAD (96 atoms): 2,113 s on 8 vCPUs (AMD EPYC).", "tighter LDA relaxations of the phases in our DFT code (96 atoms): 249 s on 8 vCPUs (AMD EPYC).", "LDA single points in our DFT code, with a search for lower electronic states (96 atoms): 380 s on 16 vCPUs (AMD EPYC).", "HSE06 single points in our DFT code, with a search for lower electronic states (96 atoms): 99 s on one H200.", "r²SCAN+rVV10 single points in our DFT code, with a search for lower electronic states, 3 runs (96 atoms): 226 to 246 s each on 16 vCPUs (AMD EPYC, Intel Xeon).", "HSE06 single points in our DFT code, with a search for lower electronic states (96 atoms): 117 s on one H100."]}